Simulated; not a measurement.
{"formula": "YSc15Zr4", "space_group": "P4/mmm", "property": "relaxed structure and formation energy", "method": {"name": "r²SCAN", "program": "dft", "known_error": "On alloys and other crystals with few anions or none in our tests, it missed measured formation enthalpies by 0.05 eV per atom and volumes by 1.5% on average. Its competing phases and elements may have used any of our builds. Put on one zero, their energies agreed within 0.13 meV per atom in nine of ten, but about one magnetic run in fifty ended in another state."}, "notes": ["A learned potential took the relaxation's first steps, and DFT finished it. No distortion of lower symmetry was looked for, except any that an order of spins or orbitals brings, so the crystal may be unstable against one.", "The hull is built from a list of measured and predicted phases of these elements, in the same method. Most of those were relaxed by a learned potential and then loosely by DFT, which in a few left the potential's cell as it was.", "In our tests the cohesive energies of 22 transition metals missed by 0.4 eV per atom on average, and a compound carries its elements' errors in proportion.", "The states at the Fermi level are averaged over about 0.1 eV.", "A label such as Sc1 counts that element's sites, in the structure's order.", "The formation energy is relative to hcp Y (ferromagnetic in r²SCAN, unlike the real metal; the moments lower that metal by about 40 meV per Y atom), hcp Sc (ferromagnetic in r²SCAN, unlike the real metal; the moments lower that metal by about 40 meV per Sc atom) and ω-Zr (lower in r²SCAN than its usual form).", "Our list of phases has no other structure of this formula, so none was compared.", "r²SCAN can give a metal moments that are too large, or that the real one lacks, and can choose the wrong order."], "caution": "Some of these results are doubtful; see the notes after them.", "structure": {"cell": {"a": 4.686, "c": 22.72}, "sites": [["Y", "1a", 0, 0, 0], ["Sc", "1c", 0.5, 0.5, 0], ["Sc", "2e", 0, 0.5, 0.5], ["Sc", "2h", 0.5, 0.5, 0.2052], ["Sc", "2h", 0.5, 0.5, 0.4019], ["Sc", "4i", 0, 0.5, 0.1099], ["Sc", "4i", 0, 0.5, 0.3049], ["Zr", "2g", 0, 0, 0.2047], ["Zr", "2g", 0, 0, 0.4022]], "relaxed_in": "r²SCAN", "before_relaxation": {"source": "a calculated one from the Alexandria database", "space_group": "P4/mmm", "cell": {"a": 4.581, "c": 23.087}, "sites": [["Y", "1a", 0, 0, 0], ["Sc", "1c", 0.5, 0.5, 0], ["Sc", "2e", 0, 0.5, 0.5], ["Sc", "2h", 0.5, 0.5, 0.2043], ["Sc", "2h", 0.5, 0.5, 0.4012], ["Sc", "4i", 0, 0.5, 0.1078], ["Sc", "4i", 0, 0.5, 0.3036], ["Zr", "2g", 0, 0, 0.2029], ["Zr", "2g", 0, 0, 0.4016]]}}, "values": {"formation_energy_eV_per_atom": 0.077, "energy_above_hull_meV_per_atom": 81, "cohesive_energy_eV_per_atom": 4.29, "band_gap_eV": 0.0, "states_at_fermi_level_per_eV_per_atom": 0.93, "unenhanced_sommerfeld_coefficient_mJ_per_K2_per_mol_of_atoms": 2.2, "density_g_per_cm3": 3.76, "volume_Å3_per_atom": 24.94, "magnetic_order": "antiferromagnetic", "kind_of_order_is_decided_in_this_method": false, "net_moment_μB_per_formula_unit": 0.0, "dimensions_of_bonding": 3, "is_polar": false, "nearest_neighbours_Å": {"Sc–Zr": 3.18, "Sc–Sc": 3.19, "Y–Sc": 3.31}, "neighbours": {"Y": "12 Sc (4 at 3.31 and 8 at 3.42 Å) [cuboctahedron]", "Sc1": "4 Y at 3.31 Å and 8 Sc at 3.42 Å [cuboctahedron]", "Sc2 and Sc6": "4 Zr at 3.22 to 3.27 Å and 8 Sc at 3.22 to 3.31 Å [cuboctahedron]", "Sc3 and Sc4": "8 Sc at 3.19 to 3.26 Å and 4 Zr at 3.31 Å [cuboctahedron]", "Sc5": "2 Zr at 3.18 Å, 8 Sc (2 at 3.19, 4 at 3.31 and 2 at 3.42 Å) and 2 Y at 3.42 Å [cuboctahedron]", "Zr1 and Zr2": "12 Sc at 3.18 to 3.31 Å [cuboctahedron]"}, "lowest_mixture_of_other_formulas": [{"formula": "Sc", "share_of_atoms": 0.725}, {"formula": "ScZr8", "space_group": "P6/mmm", "share_of_atoms": 0.225, "formation_energy_eV_per_atom": -0.02, "structure_is_by_analogy": true}, {"formula": "Y", "share_of_atoms": 0.05}], "energy_above_that_mixture_meV_per_atom": 81}, "notes_on_the_results": {"notes": ["The magnetic order is undecided, since the lowest states are too close to rank with confidence."]}, "run_times": {"relaxation_and_ground_state": ["The learned potential PET-MAD, first guess at the structure, which DFT may not use (20 atoms): 13 s on 4 vCPUs (Intel Xeon).", "r²SCAN single point, 6 runs (20 atoms): from 18 s (64 k-points, light settings) to 2.2 min (64 k-points, spin-polarised, light settings) on 4 vCPUs (Intel Xeon), summing to 8.6 min.", "r²SCAN single point, 8 runs (spin-polarised): from 65 s (20 atoms, 128 k-points, light settings) to 4.9 min (40 atoms, 64 k-points, light settings) on 16 vCPUs, summing to 19 min.", "r²SCAN relaxation, 3 runs (spin-polarised): from 97 s to 2.0 min (both of those: 20 atoms, 72 k-points, 6 steps) on 16 vCPUs, summing to 5.5 min.", "r²SCAN single point (40 atoms, 32 k-points, spin-polarised, light settings): 6.0 min on 16 vCPUs (AMD EPYC).", "r²SCAN single point with band energies (40 atoms, 196 k-points, bands at 46 k-points, spin-polarised): 2.9 min on 16 vCPUs (AMD EPYC).", "Together these used 9.4 vCPU-hours."]}}